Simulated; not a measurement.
{"material": "amorphous Zr₀.₈Hf₀.₂O₂ on Si", "family": "amorphous insulators on silicon, germanium and other cubic channels", "design": {"channel": "Si", "host": "Zr", "guest": "Hf", "share": 0.2, "nitrogen": 0}, "what": "one periodic stack of amorphous Zr₀.₈Hf₀.₂O₂ and Si(001), with two interfaces", "formula": "Hf7Zr28O86Si88", "method": "A stack is periodic, with two abrupt interfaces on Si(001), and has no native oxide, interlayer, hydrogen or fixed charge. The insulator has just enough extra anions to take the electrons of the faces' cut bonds. The insulator was melted and quenched between the faces by the learned potential PET-MAD, with every mass set to 25 u, under restraints that keep the channel whole, its back bonds free of anions, the anions apart and the film unpolarised. Then r²SCAN relaxed it for up to about eight steps at one k-point, with the channel's inner planes held, and lined up the two sides by the potentials at their atoms. The insulator's edges are medians over 6 cells of the glass alone, which PET-MAD quenched and r²SCAN relaxed. They are from PBE0 with 1/ε∞ of exact exchange, in one snapshot of PET-MAD's zero-point and 300 K vibrations. The channel's edges are HSE06's at r²SCAN's lattice, with the valence edge raised as spin–orbit coupling raises r²SCAN's. The code is our DFT code, but for the channel's lattice and spin–orbit shift and the glass's ε∞, which are VASP's.", "check_against_measurements": {"summary": "This method failed its check, against internal photoemission from one group on 12 channels and photoemission from seven groups on silicon. Between channels, a change in the insulator's conduction edge over the channel's valence edge was 0.68 eV off (root mean square), where 0.5 was allowed and predicting no change gives 0.70. A change of insulator was 0.69 eV off for electrons, against 0.64, and 0.87 for holes, against 0.92. Without silica, both were about twice as far off as predicting no change. Against internal photoemission, the conduction edges of insulators other than silica lay 0.5 eV too low on silicon, on average, and 0.5 eV too high on germanium. Barriers for holes were 0.7 eV too high on average, and Al₂O₃'s and HfO₂'s on silicon 0.9 to 2.3 eV too high. Nine of the alloy channels weren't compared, SiGe among them. The channel's gap, which the barrier for electrons subtracts, is unchecked, as are the density, the permittivity and the bonds.", "properties": {}}, "caveats": ["The potential feels no long-range field, and it sets where the ions near the interface end up, and so the interface's dipole. Melting eight pairs again in r²SCAN moved their mean barriers by up to 0.7 eV, and the standard errors leave that out.", "A stack has a gap if r²SCAN gives it over 0.3 eV at its one k-point. The others are averaged in, and the mean is unsound if they are the majority.", "By our own rule, a cell is partly crystallised if its cations' strongest Bragg peak is over half a perfect crystal's. Glassy ones have 0.15 to 0.4 of it, and some lie between.", "The hybrid's gaps of these glasses can miss those of real films by about 2 eV either way. Silica's is 9.9 eV against a measured 8.9 (Afanas'ev and Stesmans, 2000)."], "why_null": "On silicon, melts by this potential put the conduction edges of Al₂O₃, AlN and ZrO₂ 0.9 to 1.7 eV below those from internal photoemission, so such melts' barriers are left null where the cations are mostly Al or mostly Zr.", "against_photoemission": "This very pair wasn't compared. In the check's ZrO₂ on Si, the insulator's conduction edge over the channel's valence edge is 0.57 eV below the median of 3 series of measurements (whose values span 1.0 eV), and the barrier for holes is 0.30 eV above the median of 3 series of measurements (whose values span 0.6 eV). This design may miss by another amount.", "this_stack": {"electron_barrier_ev": null, "hole_barrier_ev": null, "r2scan_gap_at_one_k_point_ev": 1.241}, "mean_of_all_stacks": {"electron_barrier_ev": null, "hole_barrier_ev": null, "percent_with_a_gap": 100.0}, "partly_crystallised": false, "strongest_bragg_peak_of_the_cations": 0.239, "mean_atom_of_the_channel_faces": {"bonds_to_insulator_anions": 2.0, "bonds_to_insulator_cations": 0.0, "bonds_along_the_face": 0.0, "share_with_under_four_bonds": 0.0}, "largest_force_left_ev_angstrom": 0.052, "quench_ps": 13.8, "structure_from_learned_potential": {"lattice_angstrom": [[10.88, 0.0, 0.0], [0.0, 10.88, 0.0], [0.0, 0.0, 29.977]], "sites_fractional": [["Si", 0.0159, 0.0292, 0.4582], ["Si", 0.2238, 0.236, 0.4554], ["Si", 0.9779, 0.4692, 0.4516], ["Si", 0.2791, 0.7655, 0.4525], ["Si", 0.4869, 0.9744, 0.4492], ["Si", 0.7686, 0.2673, 0.4562], ["Si", 0.5266, 0.5242, 0.4498], ["Si", 0.7303, 0.7335, 0.4543], ["Si", 0.1212, 0.3689, 0.4061], ["Si", 0.3728, 0.127, 0.4115], ["Si", 0.1226, 0.8765, 0.4141], ["Si", 0.3775, 0.6235, 0.4059], ["Si", 0.6297, 0.3736, 0.4087], ["Si", 0.8749, 0.126, 0.4097], ["Si", 0.6287, 0.8705, 0.4054], ["Si", 0.8752, 0.6238, 0.4106], ["Si", 0.9967, 0.2467, 0.3616], ["Si", 0.2485, 0.9993, 0.3651], ["Si", 0.0015, 0.7506, 0.3657], ["Si", 0.2477, 0.4982, 0.3631], ["Si", 0.4994, 0.2493, 0.3647], ["Si", 0.752, 0.0018, 0.3632], ["Si", 0.5003, 0.7496, 0.3609], ["Si", 0.7519, 0.501, 0.363], ["Si", 0.125, 0.125, 0.3176], ["Si", 0.375, 0.375, 0.3176], ["Si", 0.125, 0.625, 0.3176], ["Si", 0.375, 0.875, 0.3176], ["Si", 0.625, 0.125, 0.3176], ["Si", 0.875, 0.375, 0.3176], ["Si", 0.625, 0.625, 0.3176], ["Si", 0.875, 0.875, 0.3176], ["Si", 0.0, 0.0, 0.2722], ["Si", 0.25, 0.25, 0.2722], ["Si", 0.0, 0.5, 0.2722], ["Si", 0.25, 0.75, 0.2722], ["Si", 0.5, 0.0, 0.2722], ["Si", 0.75, 0.25, 0.2722], ["Si", 0.5, 0.5, 0.2722], ["Si", 0.75, 0.75, 0.2722], ["Si", 0.125, 0.375, 0.2268], ["Si", 0.375, 0.125, 0.2268], ["Si", 0.125, 0.875, 0.2268], ["Si", 0.375, 0.625, 0.2268], ["Si", 0.625, 0.375, 0.2268], ["Si", 0.875, 0.125, 0.2268], ["Si", 0.625, 0.875, 0.2268], ["Si", 0.875, 0.625, 0.2268], ["Si", 0.0, 0.25, 0.1815], ["Si", 0.25, 0.0, 0.1815], ["Si", 0.0, 0.75, 0.1815], ["Si", 0.25, 0.5, 0.1815], ["Si", 0.5, 0.25, 0.1815], ["Si", 0.75, 0.0, 0.1815], ["Si", 0.5, 0.75, 0.1815], ["Si", 0.75, 0.5, 0.1815], ["Si", 0.125, 0.125, 0.1361], ["Si", 0.375, 0.375, 0.1361], ["Si", 0.125, 0.625, 0.1361], ["Si", 0.375, 0.875, 0.1361], ["Si", 0.625, 0.125, 0.1361], ["Si", 0.875, 0.375, 0.1361], ["Si", 0.625, 0.625, 0.1361], ["Si", 0.875, 0.875, 0.1361], ["Si", 0.0032, 0.9981, 0.0897], ["Si", 0.2475, 0.2531, 0.0891], ["Si", 0.9997, 0.5014, 0.0906], ["Si", 0.2564, 0.7462, 0.092], ["Si", 0.4963, 0.0046, 0.0906], ["Si", 0.7518, 0.2489, 0.0904], ["Si", 0.499, 0.5019, 0.0889], ["Si", 0.753, 0.7481, 0.09], ["Si", 0.1269, 0.3832, 0.0437], ["Si", 0.3699, 0.129, 0.0427], ["Si", 0.1364, 0.8715, 0.0475], ["Si", 0.3786, 0.6308, 0.0423], ["Si", 0.6279, 0.3776, 0.0447], ["Si", 0.8838, 0.1284, 0.0442], ["Si", 0.6262, 0.8774, 0.048], ["Si", 0.8795, 0.6259, 0.0432], ["Si", 0.989, 0.2732, 0.9977], ["Si", 0.2757, 0.9725, 0.9991], ["Si", 0.0278, 0.7377, 0.0012], ["Si", 0.2304, 0.529, 0.9974], ["Si", 0.5156, 0.2388, 1.0], ["Si", 0.7294, 0.0242, 0.0052], ["Si", 0.4936, 0.7757, 0.9986], ["Si", 0.7769, 0.4754, 0.9995], ["O", 0.6135, 0.6744, 0.7251], ["O", 0.4454, 0.9925, 0.6785], ["O", 0.945, 0.0047, 0.7045], ["Zr", 0.0281, 0.7411, 0.8187], ["O", 0.9749, 0.8299, 0.9633], ["O", 0.4654, 0.6585, 0.7923], ["O", 0.7132, 0.211, 0.5022], ["Zr", 0.081, 0.2055, 0.886], ["O", 0.1744, 0.7295, 0.6666], ["Zr", 0.8798, 0.875, 0.5462], ["O", 0.6382, 0.238, 0.7109], ["O", 0.4751, 0.0624, 0.8717], ["Zr", 0.3189, 0.1701, 0.8288], ["Zr", 0.2248, 0.5641, 0.636], ["O", 0.4924, 0.2644, 0.9462], ["O", 0.9125, 0.0961, 0.7839], ["O", 0.2914, 0.4951, 0.8562], ["Zr", 0.8117, 0.154, 0.8402], ["O", 0.8957, 0.4648, 0.6763], ["Zr", 0.5637, 0.8546, 0.7225], ["O", 0.6701, 0.8562, 0.7784], ["O", 0.3833, 0.2518, 0.6695], ["O", 0.206, 0.963, 0.6847], ["Hf", 0.5666, 0.2788, 0.7865], ["O", 0.7987, 0.5359, 0.7618], ["Zr", 0.0271, 0.8613, 0.6711], ["O", 0.9453, 0.8465, 0.6131], ["O", 0.2473, 0.0399, 0.7733], ["O", 0.7715, 0.7922, 0.5012], ["O", 0.1835, 0.286, 0.8145], ["O", 0.2922, 0.7785, 0.5931], ["Zr", 0.2898, 0.8475, 0.7764], ["O", 0.464, 0.3001, 0.8412], ["Hf", 0.4419, 0.5728, 0.7336], ["O", 0.9265, 0.7266, 0.6928], ["O", 0.6183, 0.1256, 0.9895], ["O", 0.6613, 0.1056, 0.7906], ["O", 0.2659, 0.7123, 0.504], ["O", 0.2143, 0.9985, 0.9505], ["O", 0.9423, 0.3011, 0.8535], ["O", 0.1254, 0.1281, 0.4688], ["O", 0.7618, 0.3122, 0.7906], ["O", 0.7549, 0.9922, 0.9524], ["O", 0.2647, 0.5127, 0.5719], ["O", 0.4595, 0.945, 0.7694], ["O", 0.0508, 0.8431, 0.874], ["Zr", 0.6115, 0.1099, 0.9146], ["Hf", 0.0652, 0.047, 0.7532], ["O", 0.8762, 0.368, 0.9871], ["O", 0.0452, 0.2285, 0.9506], ["O", 0.7412, 0.6445, 0.6119], ["Zr", 0.6889, 0.6705, 0.7927], ["O", 0.0162, 0.7635, 0.5305], ["Hf", 0.1813, 0.4713, 0.8026], ["O", 0.803, 0.7525, 0.8977], ["O", 0.498, 0.544, 0.8923], ["O", 0.2658, 0.2541, 0.8928], ["O", 0.2863, 0.4898, 0.7497], ["O", 0.8735, 0.3706, 0.4686], ["O", 0.3864, 0.8682, 0.4694], ["O", 0.0216, 0.4185, 0.7648], ["Zr", 0.4134, 0.814, 0.5454], ["Zr", 0.2226, 0.8986, 0.8944], ["O", 0.3757, 0.7699, 0.7208], ["O", 0.2639, 0.3093, 0.4994], ["Zr", 0.7757, 0.1051, 0.7311], ["O", 0.735, 0.546, 0.8463], ["O", 0.5183, 0.6831, 0.5627], ["O", 0.3563, 0.8678, 0.8402], ["O", 0.0505, 0.5157, 0.4955], ["Hf", 0.5431, 0.298, 0.6468], ["O", 0.1241, 0.6308, 0.9826], ["Zr", 0.5648, 0.6034, 0.6216], ["O", 0.536, 0.795, 0.6487], ["Zr", 0.1224, 0.6256, 0.5391], ["O", 0.8722, 0.2517, 0.7077], ["O", 0.6986, 0.2362, 0.8854], ["O", 0.5784, 0.7574, 0.8553], ["O", 0.7255, 0.5226, 0.9526], ["O", 0.289, 0.7365, 0.907], ["O", 0.5622, 0.4388, 0.753], ["Zr", 0.6106, 0.9643, 0.6277], ["O", 0.0512, 0.5954, 0.6023], ["O", 0.9494, 0.9994, 0.5053], ["O", 0.6225, 0.6322, 0.4644], ["O", 0.712, 0.9963, 0.8685], ["O", 0.401, 0.5895, 0.6627], ["Zr", 0.3858, 0.3854, 0.5421], ["O", 0.5662, 0.7332, 0.9548], ["Zr", 0.5594, 0.9301, 0.8294], ["Zr", 0.0381, 0.3465, 0.7056], ["O", 0.4745, 0.9605, 0.5805], ["O", 0.6181, 0.1548, 0.6157], ["O", 0.1822, 0.0595, 0.8577], ["O", 0.1542, 0.4231, 0.6638], ["O", 0.5508, 0.0008, 0.4968], ["O", 0.0928, 0.8631, 0.7675], ["Zr", 0.8836, 0.9015, 0.9112], ["O", 0.0267, 0.5563, 0.8334], ["O", 0.3942, 0.8847, 0.9857], ["O", 0.1407, 0.1898, 0.7163], ["O", 0.7252, 0.9726, 0.5746], ["O", 0.9408, 0.0721, 0.8816], ["Zr", 0.3858, 0.6634, 0.8569], ["O", 0.6913, 0.974, 0.6916], ["O", 0.4724, 0.4719, 0.4958], ["O", 0.2974, 0.4619, 0.9561], ["O", 0.4647, 0.2224, 0.5481], ["O", 0.8594, 0.7409, 0.8032], ["O", 0.2185, 0.6876, 0.807], ["Hf", 0.8737, 0.4523, 0.8177], ["Zr", 0.8996, 0.6216, 0.641], ["Zr", 0.3314, 0.8381, 0.6571], ["O", 0.6373, 0.4549, 0.6656], ["Zr", 0.388, 0.3897, 0.9039], ["O", 0.5012, 0.4274, 0.5987], ["Zr", 0.7472, 0.4071, 0.7173], ["Zr", 0.3286, 0.1188, 0.7104], ["O", 0.4127, 0.1987, 0.7643], ["Zr", 0.6617, 0.6377, 0.9071], ["Hf", 0.6059, 0.1165, 0.5433]]}, "structure_after_r2scan": {"lattice_angstrom": [[10.88, 0.0, 0.0], [0.0, 10.88, 0.0], [0.0, 0.0, 29.977]], "sites_fractional": [["Si", 0.0141, 0.0296, 0.4558], ["Si", 0.2207, 0.234, 0.4545], ["Si", 0.9774, 0.4717, 0.4512], ["Si", 0.275, 0.7645, 0.4507], ["Si", 0.4818, 0.9728, 0.4516], ["Si", 0.7706, 0.2703, 0.4549], ["Si", 0.5226, 0.524, 0.4502], ["Si", 0.7253, 0.7323, 0.4543], ["Si", 0.1204, 0.3703, 0.4063], ["Si", 0.3721, 0.1261, 0.4124], ["Si", 0.12, 0.8758, 0.4131], ["Si", 0.3761, 0.623, 0.4055], ["Si", 0.627, 0.3742, 0.4093], ["Si", 0.8732, 0.1271, 0.4087], ["Si", 0.6251, 0.8722, 0.4068], ["Si", 0.8727, 0.6249, 0.411], ["Si", 0.997, 0.2475, 0.3613], ["Si", 0.2486, 0.999, 0.3649], ["Si", 0.9994, 0.7493, 0.3651], ["Si", 0.2471, 0.4974, 0.3625], ["Si", 0.4989, 0.2483, 0.3647], ["Si", 0.75, 0.0006, 0.3632], ["Si", 0.4999, 0.7501, 0.361], ["Si", 0.7507, 0.5004, 0.3632], ["Si", 0.125, 0.125, 0.3176], ["Si", 0.375, 0.375, 0.3176], ["Si", 0.125, 0.625, 0.3176], ["Si", 0.375, 0.875, 0.3176], ["Si", 0.625, 0.125, 0.3176], ["Si", 0.875, 0.375, 0.3176], ["Si", 0.625, 0.625, 0.3176], ["Si", 0.875, 0.875, 0.3176], ["Si", 0.0, 0.0, 0.2722], ["Si", 0.25, 0.25, 0.2722], ["Si", 0.0, 0.5, 0.2722], ["Si", 0.25, 0.75, 0.2722], ["Si", 0.5, 0.0, 0.2722], ["Si", 0.75, 0.25, 0.2722], ["Si", 0.5, 0.5, 0.2722], ["Si", 0.75, 0.75, 0.2722], ["Si", 0.125, 0.375, 0.2268], ["Si", 0.375, 0.125, 0.2268], ["Si", 0.125, 0.875, 0.2268], ["Si", 0.375, 0.625, 0.2268], ["Si", 0.625, 0.375, 0.2268], ["Si", 0.875, 0.125, 0.2268], ["Si", 0.625, 0.875, 0.2268], ["Si", 0.875, 0.625, 0.2268], ["Si", 0.0, 0.25, 0.1815], ["Si", 0.25, 0.0, 0.1815], ["Si", 0.0, 0.75, 0.1815], ["Si", 0.25, 0.5, 0.1815], ["Si", 0.5, 0.25, 0.1815], ["Si", 0.75, 0.0, 0.1815], ["Si", 0.5, 0.75, 0.1815], ["Si", 0.75, 0.5, 0.1815], ["Si", 0.125, 0.125, 0.1361], ["Si", 0.375, 0.375, 0.1361], ["Si", 0.125, 0.625, 0.1361], ["Si", 0.375, 0.875, 0.1361], ["Si", 0.625, 0.125, 0.1361], ["Si", 0.875, 0.375, 0.1361], ["Si", 0.625, 0.625, 0.1361], ["Si", 0.875, 0.875, 0.1361], ["Si", 0.0027, 0.9986, 0.0898], ["Si", 0.2466, 0.253, 0.0898], ["Si", 0.9999, 0.4999, 0.0911], ["Si", 0.2566, 0.7461, 0.0916], ["Si", 0.4966, 0.0028, 0.0909], ["Si", 0.7507, 0.2493, 0.0903], ["Si", 0.4984, 0.5025, 0.0888], ["Si", 0.7523, 0.7478, 0.0909], ["Si", 0.1255, 0.381, 0.044], ["Si", 0.3672, 0.1267, 0.0438], ["Si", 0.1337, 0.8705, 0.0475], ["Si", 0.3783, 0.6301, 0.0411], ["Si", 0.6263, 0.3779, 0.0443], ["Si", 0.882, 0.1279, 0.0439], ["Si", 0.6246, 0.8733, 0.0481], ["Si", 0.877, 0.6241, 0.045], ["Si", 0.985, 0.2746, 0.9984], ["Si", 0.2741, 0.9706, 1.0], ["Si", 0.0238, 0.7334, 0.0031], ["Si", 0.2269, 0.5275, 0.9982], ["Si", 0.5135, 0.235, 0.002], ["Si", 0.7266, 0.0213, 0.0067], ["Si", 0.4929, 0.7759, 0.9972], ["Si", 0.7758, 0.4775, 0.0001], ["O", 0.5965, 0.6626, 0.7304], ["O", 0.4353, 0.981, 0.6797], ["O", 0.9346, 0.9825, 0.7091], ["Zr", 0.0174, 0.7279, 0.8255], ["O", 0.961, 0.8213, 0.9656], ["O", 0.4179, 0.6635, 0.7906], ["O", 0.7179, 0.2135, 0.5017], ["Zr", 0.0713, 0.1991, 0.8867], ["O", 0.1626, 0.7232, 0.6651], ["Zr", 0.8738, 0.8826, 0.5446], ["O", 0.6234, 0.2209, 0.7132], ["O", 0.4623, 0.0504, 0.8723], ["Zr", 0.3071, 0.1597, 0.8307], ["Zr", 0.212, 0.5547, 0.6367], ["O", 0.4843, 0.2567, 0.9483], ["O", 0.8957, 0.0748, 0.7878], ["O", 0.2856, 0.4847, 0.8577], ["Zr", 0.7979, 0.1443, 0.8426], ["O", 0.8802, 0.4361, 0.6793], ["Zr", 0.55, 0.8423, 0.7216], ["O", 0.6665, 0.8555, 0.7762], ["O", 0.3664, 0.2398, 0.6734], ["O", 0.1953, 0.9563, 0.6786], ["Hf", 0.5499, 0.2664, 0.7878], ["O", 0.7847, 0.52, 0.7621], ["Zr", 0.0156, 0.8576, 0.6661], ["O", 0.9454, 0.894, 0.6091], ["O", 0.2369, 0.0204, 0.7734], ["O", 0.7652, 0.7944, 0.5008], ["O", 0.1691, 0.2776, 0.8192], ["O", 0.2652, 0.7426, 0.5902], ["Zr", 0.2824, 0.8231, 0.7776], ["O", 0.4533, 0.2893, 0.843], ["Hf", 0.4241, 0.5623, 0.7349], ["O", 0.9067, 0.7187, 0.6816], ["O", 0.6149, 0.1213, 0.9911], ["O", 0.6448, 0.0939, 0.7935], ["O", 0.2545, 0.7065, 0.5015], ["O", 0.2099, 0.9948, 0.9514], ["O", 0.9271, 0.29, 0.8546], ["O", 0.1243, 0.1251, 0.4686], ["O", 0.7447, 0.3002, 0.7937], ["O", 0.7476, 0.9846, 0.9538], ["O", 0.249, 0.4958, 0.5734], ["O", 0.4488, 0.9292, 0.7698], ["O", 0.0463, 0.8381, 0.8784], ["Zr", 0.5989, 0.0968, 0.9167], ["Hf", 0.0506, 0.0259, 0.7582], ["O", 0.8763, 0.3728, 0.9864], ["O", 0.0395, 0.2277, 0.951], ["O", 0.7301, 0.6141, 0.6109], ["Zr", 0.6941, 0.6699, 0.7923], ["O", 0.004, 0.7616, 0.5334], ["Hf", 0.168, 0.4643, 0.8062], ["O", 0.8032, 0.7482, 0.8912], ["O", 0.4941, 0.537, 0.8933], ["O", 0.2589, 0.2437, 0.8952], ["O", 0.269, 0.4784, 0.7521], ["O", 0.8741, 0.3727, 0.4688], ["O", 0.382, 0.8642, 0.4708], ["O", 0.0093, 0.4071, 0.7678], ["Zr", 0.3936, 0.7926, 0.5457], ["Zr", 0.2195, 0.8929, 0.896], ["O", 0.361, 0.7633, 0.7171], ["O", 0.2559, 0.3064, 0.4994], ["Zr", 0.7624, 0.0825, 0.7337], ["O", 0.7302, 0.5425, 0.8464], ["O", 0.5009, 0.6658, 0.5648], ["O", 0.3459, 0.8563, 0.8415], ["O", 0.0478, 0.5195, 0.4956], ["Hf", 0.5255, 0.2854, 0.6503], ["O", 0.1196, 0.6281, 0.9832], ["Zr", 0.5535, 0.5875, 0.623], ["O", 0.5327, 0.7775, 0.6506], ["Zr", 0.1154, 0.6268, 0.5409], ["O", 0.86, 0.2303, 0.7137], ["O", 0.6857, 0.2241, 0.8884], ["O", 0.5724, 0.7446, 0.8502], ["O", 0.725, 0.5301, 0.9535], ["O", 0.2828, 0.7286, 0.9091], ["O", 0.5422, 0.4269, 0.7552], ["Zr", 0.5902, 0.9551, 0.6274], ["O", 0.036, 0.5858, 0.6025], ["O", 0.9441, 0.0016, 0.5028], ["O", 0.619, 0.6305, 0.4661], ["O", 0.7001, 0.9864, 0.8701], ["O", 0.3877, 0.5706, 0.6648], ["Zr", 0.3771, 0.381, 0.5414], ["O", 0.5627, 0.7394, 0.9516], ["Zr", 0.5506, 0.9235, 0.8283], ["Zr", 0.0276, 0.3289, 0.7094], ["O", 0.4269, 0.923, 0.592], ["O", 0.5938, 0.1456, 0.615], ["O", 0.1705, 0.0514, 0.8586], ["O", 0.132, 0.4205, 0.6673], ["O", 0.5407, 0.0018, 0.5002], ["O", 0.0855, 0.8467, 0.7735], ["Zr", 0.8767, 0.8959, 0.9131], ["O", 0.0109, 0.5423, 0.8383], ["O", 0.394, 0.8865, 0.9849], ["O", 0.1247, 0.1708, 0.7203], ["O", 0.6997, 0.9655, 0.5733], ["O", 0.9304, 0.0652, 0.8841], ["Zr", 0.3768, 0.6537, 0.8592], ["O", 0.6776, 0.9632, 0.6896], ["O", 0.4636, 0.4724, 0.496], ["O", 0.2914, 0.4584, 0.9564], ["O", 0.4624, 0.2201, 0.5438], ["O", 0.862, 0.731, 0.7954], ["O", 0.196, 0.6712, 0.8119], ["Hf", 0.8623, 0.4393, 0.8183], ["Zr", 0.886, 0.5847, 0.6409], ["Zr", 0.3198, 0.8328, 0.6524], ["O", 0.6233, 0.44, 0.6689], ["Zr", 0.3811, 0.3795, 0.9056], ["O", 0.4866, 0.4113, 0.6014], ["Zr", 0.7326, 0.3863, 0.7202], ["Zr", 0.3123, 0.101, 0.712], ["O", 0.3961, 0.1856, 0.7667], ["Zr", 0.6583, 0.6346, 0.9057], ["Hf", 0.6088, 0.1232, 0.5416]]}, "definitions": "The barrier for holes is the channel's valence edge less the insulator's, and that for electrons is the insulator's conduction edge less the channel's. By our own rule, the glass's valence edge passes over one filled level for every 20 anions, which in oxides usually puts it 0.2 to 0.7 eV under the highest, and with nitrogen can put it further. Its conduction edge passes over up to as many empty levels that are spread over fewer than ten atoms.", "run_times": ["r²SCAN and HSE06 on the channel's crystal in our DFT code (8 atoms): 26 s on 16 vCPUs (Intel Xeon).", "melt, quench and vibrations of the glass with PET-MAD, 6 runs (105 atoms): 776 to 2,480 s each on 4 vCPUs (AMD EPYC, Intel Xeon).", "r²SCAN relaxation of the glass in our DFT code, 6 runs (105 atoms): 126 to 591 s each on 16 vCPUs (AMD EPYC, Intel Xeon).", "levels of the glass in our DFT code, once with HSE06 and twice with dielectric-dependent PBE0, 6 runs (105 atoms): 230 to 538 s each on 16 vCPUs (AMD EPYC, Intel Xeon).", "melt and quench of the insulator on the channel with PET-MAD, 10 runs (209 atoms): 1,009 to 3,048 s each on 16 vCPUs (AMD EPYC).", "r²SCAN relaxation of the stack in our DFT code, 10 runs (209 atoms): 122 to 432 s each on 16 vCPUs (AMD EPYC, Intel Xeon)."]}